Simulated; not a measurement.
{"formula": "CuBe2Cl6", "space_group": "C2/c", "property": "band gap", "method": {"name": "HSE06, without phonons or spin–orbit coupling", "program": "dft", "known_error": "In our tests on 44 magnetic insulators of 3d metals, HSE06 missed the measured gap, mostly an edge of absorption, by 0.7 eV on average, and was usually too wide."}, "notes": ["Whether the gap is direct is judged in the zone of the magnetic cell, which is twice as large as the crystal's primitive cell and folds its bands.", "Excitations within a partly filled d shell can absorb light far below this gap.", "The remaining notes are on the crystal's structure and ground state.", "r²SCAN+rVV10 can choose the wrong magnetic order, or give one to a crystal that really has none."], "structure": {"cell": {"a": 11.761, "b": 10.422, "c": 6.653, "beta": 106.17}, "sites": [["Cu", "4e", 0, 0.0464, 0.25], ["Be", "8f", 0.2493, 0.0217, 0.2537], ["Cl", "8f", 0.1194, 0.1119, 0.6885], ["Cl", "8f", 0.1474, 0.1825, 0.2181], ["Cl", "8f", 0.1467, 0.4942, 0.9448]], "relaxed_in": "r²SCAN+rVV10", "starting_structure": "a calculated one from the Alexandria database"}, "values": {"band_gap_eV": 2.86, "gap_type": "indirect", "least_direct_gap_eV": 2.93, "sizes_of_the_largest_moments_within_atomic_spheres_μB": {"Cu": 0.64}}, "ground_state": {"method": "r²SCAN+rVV10", "program": "dft", "energy_above_hull_meV_per_atom": 48, "band_gap_eV": 1.24, "magnetic_order": "antiferromagnetic"}, "run_times": {"this_property": ["HSE06 single point with band energies (36 atoms, 12 k-points, bands at 8 k-points, spin-polarised): 1.9 min on 32 vCPUs (Intel Xeon)."]}}